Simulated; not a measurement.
{"formula": "C12H13Cl3N4O", "space_group": "P-1", "property": "relaxed structure and formation energy", "method": {"name": "r²SCAN+rVV10", "program": "dft", "known_error": "On molecular and organic crystals with hydrogen in our tests, none with a Hubbard U, it put 14 formation energies 0.1 eV per atom below their measured enthalpies, and made volumes 5% too small, on average. Its competing phases and elements may have used any of our builds. Put on one zero, their energies agreed within 0.13 meV per atom in nine of ten, but about one magnetic run in fifty ended in another state."}, "notes": ["The hull is built from a list of measured and predicted phases of these elements, in the same method. Most of those were relaxed by a learned potential and then loosely by DFT, which in a few left the potential's cell as it was.", "The formation energy leaves out zero-point energy, which matters with so much hydrogen.", "The cohesive energy is relative to free atoms, and not to free molecules.", "An organic compound can lie far above the hull and still keep, since its bonds change only over high barriers.", "The groups are judged by their atoms' distances, and leave out bonds to metals.", "A label such as C1 counts that element's sites, in the structure's order.", "The formation energy is relative to graphite, H₂ molecules, O₂ molecules, N₂ molecules and Cl₂ molecules.", "Our list of phases has no other structure of this formula, so none was compared."], "caution": "Some of these results are doubtful; see the notes after them.", "values": {"formation_energy_eV_per_atom": -0.088, "energy_above_hull_meV_per_atom": 383, "cohesive_energy_eV_per_atom": 4.6, "band_gap_eV": 1.85, "gap_is_direct": false, "least_direct_gap_eV": 2.05, "density_g_per_cm3": 1.6, "volume_Å3_per_atom": 10.55, "magnetic_order": "none", "covalent_groups_of_non_metals_per_formula_unit": {"C11H12N4O": 1, "CHCl3": 1}, "dimensions_of_bonding": 0, "is_polar": false, "nearest_neighbours_Å": {"C–H": 1.08, "C–O": 1.22, "N–N": 1.29, "C–N": 1.34, "C–Cl": 1.77}, "neighbours": {"C1, C8 and C9": "2 C at 1.39 to 1.44 Å and 1 N at 1.36 to 1.42 Å", "C2": "1 H at 1.09 Å and 3 Cl (2 at 1.77 and 1 at 1.78 Å)", "C3, C4, C5 and C6": "1 H at 1.08 Å and 2 C at 1.38 to 1.42 Å (C–C–C 120 to 121°)", "C7": "1 H at 1.08 Å, 1 N at 1.34 Å and 1 C at 1.39 Å (N–C–C 104°)", "C10 and C12": "3 H at 1.09 to 1.10 Å and 1 N at 1.45 Å", "C11": "1 H at 1.11 Å, 1 O at 1.22 Å and 1 C at 1.44 Å (O–C–C 126°)", "H1, H2, H3, H4, H5, H6, H7, H8, H9, H10, H11, H12 and H13": "1 C at 1.08 to 1.11 Å", "O": "1 C at 1.22 Å", "N1": "2 N at 1.29 and 1.37 Å (108° apart)", "N2": "2 C at 1.34 and 1.42 Å and 1 N at 1.37 Å", "N3": "1 N at 1.29 Å and 1 C at 1.36 Å (N–N–C 109°)", "N4": "3 C (1 at 1.36 and 2 at 1.45 Å)", "Cl1, Cl2 and Cl3": "1 C at 1.77 to 1.78 Å"}, "lowest_mixture_of_other_formulas": [{"formula": "NH4Cl", "space_group": "P-43m", "share_of_atoms": 0.545, "formation_energy_eV_per_atom": -0.706, "structure_is_from": "the Materials Project"}, {"formula": "C", "share_of_atoms": 0.333}, {"formula": "C3H3O3N3", "space_group": "C2/c", "share_of_atoms": 0.121, "formation_energy_eV_per_atom": -0.711, "structure_is_from": "the Materials Project"}], "energy_above_that_mixture_meV_per_atom": 383}, "structure": {"cell": {"a": 5.891, "b": 11.378, "c": 11.494, "alpha": 111.74, "beta": 98.71, "gamma": 96.07}, "sites": [["C", "2i", 0.0167, 0.2455, 0.4886], ["C", "2i", 0.0187, 0.2932, 0.9707], ["C", "2i", 0.0607, 0.2904, 0.3953], ["C", "2i", 0.1262, 0.1477, 0.5035], ["C", "2i", 0.217, 0.24, 0.3199], ["C", "2i", 0.2788, 0.0955, 0.427], ["C", "2i", 0.2922, 0.6254, 0.438], ["C", "2i", 0.3343, 0.1425, 0.335], ["C", "2i", 0.4024, 0.6132, 0.3366], ["C", "2i", 0.3962, 0.0073, 0.7204], ["C", "2i", 0.4136, 0.4543, 0.7076], ["C", "2i", 0.4566, 0.8594, 0.8333], ["H", "2i", 0.026, 0.6354, 0.6195], ["H", "2i", 0.0747, 0.6875, 0.1073], ["H", "2i", 0.0879, 0.1119, 0.5746], ["H", "2i", 0.2495, 0.2774, 0.249], ["H", "2i", 0.3135, 0.981, 0.6203], ["H", "2i", 0.2606, 0.0242, 0.7762], ["H", "2i", 0.3163, 0.5871, 0.5113], ["H", "2i", 0.3539, 0.0164, 0.4373], ["H", "2i", 0.3065, 0.897, 0.8677], ["H", "2i", 0.3952, 0.1086, 0.0852], ["H", "2i", 0.3552, 0.4347, 0.7866], ["H", "2i", 0.4142, 0.7546, 0.7954], ["H", "2i", 0.4787, 0.9031, 0.248], ["O", "2i", 0.3253, 0.5265, 0.665], ["N", "2i", 0.1539, 0.7391, 0.3304], ["N", "2i", 0.1407, 0.7043, 0.4318], ["N", "2i", 0.3116, 0.6846, 0.2748], ["N", "2i", 0.4959, 0.0964, 0.2651], ["Cl", "2i", 0.0707, 0.6161, 0.8874], ["Cl", "2i", 0.0577, 0.8739, 0.0665], ["Cl", "2i", 0.3222, 0.336, 0.9844]], "relaxed_in": "r²SCAN+rVV10", "before_relaxation": {"source": "a measured one from the Crystallography Open Database", "space_group": "P-1", "cell": {"a": 5.632, "b": 11.711, "c": 12.252, "alpha": 107.76, "beta": 96.19, "gamma": 96.98}, "sites": [["C", "2i", 0.0195, 0.2462, 0.4927], ["C", "2i", 0.0234, 0.2954, 0.9599], ["C", "2i", 0.056, 0.2874, 0.3998], ["C", "2i", 0.1326, 0.152, 0.5067], ["C", "2i", 0.2044, 0.2356, 0.3236], ["C", "2i", 0.2794, 0.0995, 0.4304], ["C", "2i", 0.2954, 0.6265, 0.4341], ["C", "2i", 0.3217, 0.1398, 0.3362], ["C", "2i", 0.389, 0.604, 0.3324], ["C", "2i", 0.4045, 0.007, 0.7238], ["C", "2i", 0.4291, 0.4698, 0.7118], ["C", "2i", 0.4746, 0.8641, 0.8316], ["H", "2i", 0.007, 0.647, 0.602], ["H", "2i", 0.066, 0.678, 0.098], ["H", "2i", 0.113, 0.122, 0.563], ["H", "2i", 0.229, 0.266, 0.255], ["H", "2i", 0.293, 0.978, 0.641], ["H", "2i", 0.297, 0.029, 0.774], ["H", "2i", 0.329, 0.605, 0.49], ["H", "2i", 0.365, 0.035, 0.447], ["H", "2i", 0.369, 0.919, 0.884], ["H", "2i", 0.398, 0.129, 0.112], ["H", "2i", 0.4, 0.467, 0.783], ["H", "2i", 0.402, 0.772, 0.798], ["H", "2i", 0.472, 0.926, 0.284], ["O", "2i", 0.3258, 0.5267, 0.6615], ["N", "2i", 0.1265, 0.7236, 0.3245], ["N", "2i", 0.1348, 0.7002, 0.4273], ["N", "2i", 0.2821, 0.6657, 0.2681], ["N", "2i", 0.4701, 0.0879, 0.2599], ["Cl", "2i", 0.0384, 0.6213, 0.9033], ["Cl", "2i", 0.0694, 0.8598, 0.0665], ["Cl", "2i", 0.3301, 0.3245, 0.9525]]}}, "measured": ["The calculation began from the structure of COD 1504795 (Jarowski et al., Organic letters, 2008, doi:10.1021/ol801253z)."], "notes_on_the_results": {"notes": ["DFT reaches this structure both by itself and after a learned potential has taken the relaxation's first steps. No distortion of lower symmetry was looked for, except any that an order of spins or orbitals brings, so the crystal may be unstable against one.", "Its volume ends 8% smaller and its cell's c ends 6% shorter than in the measured structure from which it began. The calculation leaves out thermal and zero-point expansion.", "The strongest bonds, judged by their lengths, form separate C₁₁H₁₂ON₄ and CHCl₃ groups, and the shortest contact between those is H–O at 2.12 Å. That joins two of one kind of part, and not parts of different kinds. Between atoms other than H it is O–Cl at 3.06 Å.", "No moments survive from a start with parallel spins.", "The band gap is indirect, from the zone-boundary point k = (0, 0.5, 0) to the zone-boundary point k = (0.5, −0.5, 0). The least direct gap lies at the zone-boundary point k = (0.5, −0.5, 0). Here k is in the reciprocal axes of the conventional cell.", "In our tests on crystals of molecules, so narrow a gap in r²SCAN+rVV10 was typically 25 to 40% narrower than HSE06's, which may itself be too narrow."]}, "run_times": {"relaxation_and_ground_state": ["The learned potential PET-MAD, first guess at the structure, which DFT may not use (66 atoms): 44 s on 4 vCPUs (AMD EPYC).", "r²SCAN+rVV10 single point, 2 runs (66 atoms, 16 k-points, spin-polarised): 12 to 30 s each on 16 vCPUs.", "r²SCAN+rVV10 relaxation, 5 runs (66 atoms): from 8 s (12 k-points, 2 steps) to 33 s (16 k-points, 17 steps) on 16 vCPUs (AMD EPYC), summing to 1.8 min.", "r²SCAN+rVV10 single point with band energies, 2 runs (66 atoms, 16 k-points): 21 s (bands at 61 k-points) and 22 s (bands at 82 k-points) on 16 vCPUs (AMD EPYC).", "Together these used 54 vCPU-minutes."]}}